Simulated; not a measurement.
{"formula": "BaPdAl", "space_group": "Pbcm", "property": "relaxed structure and formation energy", "method": {"name": "r²SCAN", "program": "dft", "known_error": "On alloys and other crystals with few anions or none in our tests, it missed measured formation enthalpies by 0.05 eV per atom and volumes by 1.5% on average. Its competing phases and elements may have used any of our builds. Put on one zero, their energies agreed within 0.13 meV per atom in nine of ten, but about one magnetic run in fifty ended in another state."}, "notes": ["A learned potential took the relaxation's first steps, and DFT finished it. No distortion of lower symmetry was looked for, except any that an order of spins or orbitals brings, so the crystal may be unstable against one.", "The hull is built from a list of measured and predicted phases of these elements, in the same method. Most of those were relaxed by a learned potential and then loosely by DFT, which in a few left the potential's cell as it was.", "In our tests the cohesive energies of 22 transition metals missed by 0.4 eV per atom on average, and a compound carries its elements' errors in proportion.", "The states at the Fermi level are averaged over about 0.1 eV.", "The formation energy is relative to bcc Ba, fcc Pd (ferromagnetic in r²SCAN, unlike the real metal; the moments lower that metal by about 10 meV per Pd atom) and fcc Al."], "structure": {"cell": {"a": 6.578, "b": 8.02, "c": 5.713}, "sites": [["Ba", "4d", 0.1426, 0.0854, 0.25], ["Pd", "4d", 0.3882, 0.4803, 0.25], ["Al", "4c", 0.5799, 0.25, 0]], "relaxed_in": "r²SCAN", "before_relaxation": {"source": "a calculated one, made by putting other elements into a structure from the Materials Project or the Crystallography Open Database and relaxing it with the learned potential PET-OMat", "space_group": "Pbcm", "cell": {"a": 6.712, "b": 7.975, "c": 5.803}, "sites": [["Ba", "4d", 0.1424, 0.0786, 0.25], ["Pd", "4d", 0.3849, 0.4815, 0.25], ["Al", "4c", 0.5718, 0.25, 0]]}}, "values": {"formation_energy_eV_per_atom": -0.61, "energy_above_hull_meV_per_atom": 34, "cohesive_energy_eV_per_atom": 3.85, "band_gap_eV": 0.0, "states_at_fermi_level_per_eV_per_atom": 0.44, "unenhanced_sommerfeld_coefficient_mJ_per_K2_per_mol_of_atoms": 1.04, "density_g_per_cm3": 5.97, "volume_Å3_per_atom": 25.11, "magnetic_order": "none", "dimensions_of_bonding": 3, "is_polar": false, "nearest_neighbours_Å": {"Pd–Al": 2.6, "Ba–Pd": 3.2}, "neighbours": {"Ba": "5 Pd at 3.20 to 3.59 Å, 4 Al (2 at 3.47 and 2 at 3.55 Å) and 4 Ba (2 at 3.68 and 2 at 3.89 Å)", "Pd": "4 Al (2 at 2.60 and 2 at 2.65 Å), 5 Ba at 3.20 to 3.59 Å and 2 Pd at 3.23 Å", "Al": "4 Pd (2 at 2.60 and 2 at 2.65 Å), 2 Al at 2.86 Å and 4 Ba (2 at 3.47 and 2 at 3.55 Å)"}, "lowest_mixture_of_other_formulas": [{"formula": "BaPd2Al3", "space_group": "Cmcm", "share_of_atoms": 0.667, "formation_energy_eV_per_atom": -0.74, "structure_is_from": "OQMD"}, {"formula": "Ba2Pd", "space_group": "R3m", "share_of_atoms": 0.333, "formation_energy_eV_per_atom": -0.452, "structure_is_from": "OQMD"}], "energy_above_that_mixture_meV_per_atom": 34}, "notes_on_the_results": {"notes": ["Another structure of this formula, one built by analogy with a form of BaPdGa, in space group P2_13, lies 32 meV per atom below the crystal. That structure has a formation energy of −0.642 eV per atom and 27.7 Å³ per atom, and is listed with 12 atoms in its primitive cell. On its own mesh of k-points, that structure's gap is zero in r²SCAN.", "The relaxed crystal is itself among the listed phases, one built by analogy with a form of CaPdAl.", "No lower state came from starting with parallel or opposed spins."]}, "run_times": {"relaxation_and_ground_state": ["r²SCAN single point, 9 runs (12 atoms): from 11 s (120 k-points, light settings) to 46 s (120 k-points, spin-polarised, light settings) on 4 vCPUs, summing to 3.2 min.", "r²SCAN single point, 2 runs (24 atoms, 60 k-points, spin-polarised, light settings): 13 to 26 s each on 16 vCPUs (AMD EPYC).", "r²SCAN relaxation (12 atoms, 144 k-points, 5 steps): 43 s on 4 vCPUs (Intel Xeon).", "r²SCAN single point with band energies (12 atoms, 160 k-points, bands at 148 k-points): 11 s on 16 vCPUs (AMD EPYC).", "Together these used 29 vCPU-minutes."]}}